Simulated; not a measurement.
{"step": "CH3C(C)C(CH)(CH3)O* → CH3C(C)C(C)(CH3)O* + H*", "face": "Ru(0001)", "about": "Part of a network of reactions for the thermal atomic layer deposition of Ru on itself. The slab was cut from the crystal at rev-vdW-DF2's lattice (a = 2.711, c = 4.276 Å), and is 6.4 Å thick, with its lowest 50% of atoms held. In rev-vdW-DF2's tests of this slab with Cl, CO and an adatom, a finer k-mesh than the energies' moved an energy of adsorption by up to 0.01 eV (0.5%), a wider cell (where the site was the same) by 0.01 eV (0.6%), and more held layers by 0.07 eV (3.3%), where the percentages are of those energies' mean size.", "method": "Plane-wave PAW DFT in our DFT code. rev-vdW-DF2 made the structures and vibrations, from starts that learned potentials proposed, and r²SCAN+rVV10, optB88-vdW and RPBE are single points on those structures. optB88-vdW is close kin to rev-vdW-DF2, so their agreement shows little, and RPBE has no dispersion, so it binds large fragments too weakly. A star marks what is adsorbed. Each fragment is alone in its cell on a clean face, where a film that grows is crowded and rough. Energies are electronic, with no zero-point energy unless they say so. The slab is Ru64, with its lowest 32 atoms held, in a cell of 1.02 nm² by 25 Å, with a dipole correction. Its k-mesh is 2×2 shifted for structures and 3×3 shifted for energies, which are extrapolated from a Gaussian smearing of 0.2 eV. Each energy had a search for lower electronic states. rev-vdW-DF2's also tested for a magnet, and the other methods have spin only where it found one. Wavenumbers are with the slab held still, so by the reduced mass the stretch of a bond to one of its atoms is too low, by up to about half where that atom is much the lighter. Reactants and products are each at their lowest found, and apart, from runs that aren't among those timed here. Atoms count as bonded within 1.22 times the sum of their covalent radii plus 0.1 Å, and hollows of different stacking aren't told apart.", "search": "The learned potential PET-MAD began 18 scans and 40 guesses with the bonds half made, and refined the lowest, which it also tried at 24 other places. Another learned potential climbed from 32 copies of the lowest tops. DFT tried 3 of the lowest paths, and a lower one may exist. Moves between sites and conformers are taken to be faster than the step. One calculator jumped between all these structures, which is the likely cause of any warning on its trajectory's energy.", "known_errors": ["Against 15 barriers of small molecules on Ru, Rh, Ir and NiAl, derived from measurements (three are those of functionals that match molecular beams, one of them RPBE), the mean absolute error was 0.41 eV (46% of the mean size) in rev-vdW-DF2, 0.50 (55%) in r²SCAN+rVV10, 0.35 (39%) in optB88-vdW and 0.16 (18%) in RPBE. On average rev-vdW-DF2 put the 7 from the gas 0.56 eV (77%) too low, the 5 splittings on the surface 0.29 eV (31%) too low and the 3 recombinations 0.28 eV (22%) too high. In rev-vdW-DF2, 29 differences between them of over 0.2 eV (0.87 on average) were 58% off, and 86% had the right sign. So rev-vdW-DF2 missed our pass mark (0.2 eV and 25%, with differences under 50% off and 85% right in sign). RPBE met it. Trends between faces are barely tested. No measured case had a halogen, a precursor or a large ligand, or was on Mo or a silicide.", "A random 162 steps were searched again on PET-MAD alone, about three times as hard and from another seed. In rev-vdW-DF2 its top was over 0.1 eV lower (about 14% of a typical barrier) in 24, and that much higher in 11. Only 10 of the lower ones were converged saddles that lead to the products, and those were at most 0.5 eV lower.", "As a test of the program alone, VASP made r²SCAN+rVV10 single points on the same structures for 1099 steps of smaller fragments without spin. Its barriers differed from our DFT code's by a mean 0.004 eV (0.6% of their mean size), and by at most 0.03."], "outcome": "The top is a saddle that was converged on DFT's forces, with a negative curvature along its mode. DFT relaxations from its two sides gave the structures before and after it. Those could stop at 0.05 eV/Å, so either may be a shelf and no true minimum.", "top_above_the_reactants_eV": {"rev-vdW-DF2": 0.27, "r²SCAN+rVV10": 0.23, "optB88-vdW": 0.33, "RPBE": 0.32, "range": "0.10 eV, 35% of their mean size (0.10 eV without RPBE)"}, "reaction_energy_eV": {"rev-vdW-DF2": -0.4, "r²SCAN+rVV10": -0.47, "optB88-vdW": -0.34, "RPBE": -0.34, "range": "0.13 eV, 34% of their mean size (0.13 eV without RPBE)", "signs": "agree"}, "rates": {"about": "By transition-state theory, at kT/h over the highest in free energy of the top and the two sides, with no tunnelling, diffusion or count of equivalent paths. Where two fragments meet, a constant is per site, and is to be multiplied by both coverages. The adsorbate's atoms vibrate harmonically on a rigid slab, with imaginary modes and those under 50 cm⁻¹ raised to that, which understates the entropy of what is loosely bound.", "°C": [200, 300, 400], "forward": {"rev-vdW-DF2_zero_point_change_to_the_top_eV": -0.11, "rev-vdW-DF2_prefactor_over_the_top_at_300_°C_per_s": "1.1e+13", "log10_rate_constant_per_s": {"rev-vdW-DF2": [11.3, 11.7, 11.9], "r²SCAN+rVV10": [11.7, 12.0, 12.2], "optB88-vdW": [10.7, 11.2, 11.5], "RPBE": [10.8, 11.2, 11.6], "range": [1.0, 0.8, 0.7], "range_without_RPBE": [1.0, 0.8, 0.7]}}, "backward": {"rev-vdW-DF2_zero_point_change_to_the_top_eV": -0.02, "rev-vdW-DF2_prefactor_over_the_top_at_300_°C_per_s": "1.3e+13", "log10_rate_constant_per_s": {"rev-vdW-DF2": [6.2, 7.5, 8.3], "r²SCAN+rVV10": [5.7, 7.1, 8.0], "optB88-vdW": [6.2, 7.5, 8.4], "RPBE": [6.2, 7.5, 8.4], "range": [0.5, 0.4, 0.4], "range_without_RPBE": [0.5, 0.4, 0.4]}}}, "in_rev-vdW-DF2": {"apart": {"CH3C(C)C(CH)(CH3)O*": "C to 3 Ru (×2); C to 1 Ru; O to 2 Ru", "CH3C(C)C(C)(CH3)O*": "C to 3 Ru (×2); C to 1 Ru; O to 2 Ru", "H*": "H to 3 Ru"}, "along_the_path": {"before": {"eV_against_the_top_on_the_structures_mesh": -0.22, "parting_C8–H9_Å": 1.16, "bonded": "C to 3 Ru (×2); C to 1 Ru; H to 1 Ru; O to 2 Ru"}, "top": {"eV_against_the_top_on_the_structures_mesh": 0.0, "parting_C8–H9_Å": 1.56, "bonded": "C to 3 Ru (×2); C to 1 Ru; H to 1 Ru; O to 2 Ru"}, "after": {"eV_against_the_top_on_the_structures_mesh": -0.65, "parting_C8–H9_Å": 3.1, "bonded": "C to 3 Ru (×2); C to 1 Ru; H to 3 Ru; O to 2 Ru"}}, "at_the_top": {"bonds_to_the_slab_Å": {"C1–Ru(s)": [1.95, 2.02, 2.13], "C2–Ru(s)": [2.3], "C8–Ru(s)": [1.97, 2.02, 2.09], "H9–Ru(s)": [1.69], "O14–Ru(s)": [2.13, 2.19]}, "own_bonds_Å": {"C1–C2": 1.41, "C2–C3": 1.5, "C2–C7": 1.53, "C7–C8": 1.52, "C7–C10": 1.51, "C7–O14": 1.49}, "bader_charge_e": -1.31, "bader_charges_e": {"C1": -0.47, "C2": -0.07, "C3": 0.04, "C7": 0.44, "C8": -0.46, "C10": 0.03, "O14": -0.89}, "work_function_eV": {"clean": 5.3, "with_it": 4.46}, "d_band_centre_of_the_bonded_atoms_when_clean_eV": -1.46, "largest_move_of_a_slab_atom_Å": 0.21, "wavenumbers_cm-1": "809i 123 134 156 220 223 236 271 303 336 347 355 461 464 495 552 575 609 631 725 784 946 968 999 1039 1074 1161 1229 1345 1346 1355 1415 1420 1431 1433 1787 2916 2949 2978 3005 3022 3026", "structure_Å": "C1 0.00 0.00 1.32; C2 0.81 -0.65 2.27; C3 1.71 0.05 3.25; H4 2.65 -0.49 3.39; H5 1.94 1.07 2.90; H6 1.21 0.13 4.23; C7 0.54 -2.14 2.39; C8 1.43 -2.62 1.26; H9 2.71 -3.33 1.78; C10 0.63 -2.80 3.75; H11 0.43 -3.88 3.64; H12 -0.12 -2.36 4.42; H13 1.63 -2.67 4.18; O14 -0.79 -2.42 1.79; Ru(s) -1.34 -1.02 0.20; Ru(s) 1.49 -0.90 0.08; Ru(s) 0.09 1.50 0.06; Ru(s) -0.02 -3.39 0.07; Ru(s) 2.85 -3.35 0.10"}}, "run_times": ["a search for a fragment's poses with the learned potential PET-MAD (78 atoms): 435 s on 16 vCPUs (AMD EPYC).", "a search for a step's saddles with the learned potential PET-MAD (78 atoms): 505 s on 16 vCPUs (AMD EPYC).", "rev-vdW-DF2 search for a saddle and its ends in our DFT code, with the learned potential PET-MAD choosing the steps, 2 runs (78 atoms): 306 to 407 s each on 16 vCPUs (AMD EPYC).", "rev-vdW-DF2 relaxation of a slab in our DFT code (64 atoms): 29 s on 16 vCPUs (AMD EPYC).", "rev-vdW-DF2 single point on a slab in our DFT code, with a search for lower electronic states, 3 runs (64 to 78 atoms): 18 to 319 s each on 16 vCPUs (AMD EPYC).", "r²SCAN+rVV10 single point on a slab in our DFT code, with a search for lower electronic states, 2 runs (64 to 78 atoms): 115 to 177 s each on 16 vCPUs (AMD EPYC).", "optB88-vdW single point on a slab in our DFT code, with a search for lower electronic states, 2 runs (64 to 78 atoms): 35 to 47 s each on 16 vCPUs (AMD EPYC).", "RPBE single point on a slab in our DFT code, with a search for lower electronic states, 2 runs (64 to 78 atoms): 31 to 47 s each on 16 vCPUs (AMD EPYC).", "searches for saddles and their ends with a learned potential, and not DFT (78 atoms): 18 s on one shared H100.", "rev-vdW-DF2 force constants of an adsorbate by finite differences in our DFT code, 3 runs (78 atoms): 291 to 398 s each on 16 vCPUs (AMD EPYC)."]}